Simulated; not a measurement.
{"material": "HfO2 with Y on 12.5% of the cation sites and Mo on 6.25% of the cation sites, stress-free", "series": ["Fluorite oxides with 4 Y on cation sites and 2 Mo on cation sites, in a cell of 32 formula units, stress-free: the host changes", "HfO2 with 4 X on cation sites and 2 Mo on cation sites, in a cell of 32 formula units, stress-free: the element X changes", "HfO2 with 2n Y on cation sites and n Mo on cation sites, in a cell of 32 formula units, stress-free: the number n changes"], "method": "Plane-wave PAW DFT in our DFT code, with static nuclei, in a neutral periodic cell of 32 formula units, Hf26Y4Mo2O64. Structures were searched with the learned potential PET-MAD, which also proposed the steps, and relaxed on r²SCAN+rVV10's forces at the k-point (¼, ¼, ¼). Values in r²SCAN, PBEsol and LDA are each relaxed again in that functional, on its own lattice, and HSE06's are single points on the r²SCAN+rVV10 structures. Energies, gaps and charges are taken on four k-points that include Γ, after a search for lower electronic states, which also tries spin in the main method, and in the others if the gap is narrow. A gap is between the last filled and the first empty level there, a defect's included. The smooth cutoff is centred at 570 eV, or 510 eV in HSE06. The cell's edges are free and its angles held. The polar phase's long axis is a, its polar and spacer layers alternate along b, and its polar axis is c. Space groups are those of the pure oxides. The starting state was tested for a plateau by relaxing its atoms further, towards 0.001 eV/Å, and then its cell if they moved, and any fall of over 0.5 meV per formula unit was kept. The reversed states and any minimum on a route weren't tested so. The cations are in one fixed quasi-random arrangement. Coordinations are Hoppe's effective ones, with their weighted bond lengths. The dopants' and vacancies' sites aren't searched again in the reversed state, so it can differ in energy. Uniform reversal is a climbing elastic band on which the rows of anions along c are held in step, as is the ions' net shift along a and b. The atoms are otherwise free. A barrier is its top over the starting state. That top wasn't tested for a second unstable direction, so a lower way may lie beside it. The polarisation is half the charge that a reversal moves along c, by Berry phases. Those phases, and the images' and the reversed state's energies, are at (¼, ¼, ¼). The steepest slope is the field along c at which the band's own path would run downhill throughout. Nothing is relaxed in a field, so it only estimates the intrinsic coercive field. Real films switch by nuclei and moving walls, at lower fields. The free path holds no atoms, and its barrier depends on the cell's size. It was searched with PET-MAD, on which its way between the saddles rests. The other methods have only the saddle that is highest in the main one.", "known_errors": ["The checks against measurements give mean differences, for r²SCAN+rVV10 unless another method is named. Our marks were set beforehand. A value's is in brackets, and changes between compositions or stresses have to be within 50% of their size, with 80% going the right way.", "The polarisation by the tetragonal route, against spontaneous ones inferred from Y-doped HfO2 films: 12% off on 3 values (mark 20%). This met our marks.", "That polarisation, against √3 times the remanent one of (111) HfO2 films with Ce, Y or Zr: 2.1 times as large on 5 values (mark 20%); the changes are 46% off; 2 of 2 go the right way. This missed our marks. A remanent value counts only the part of a film that is polar and switches.", "The steepest slope of a uniform reversal's energy against its polarisation, on the route where it's least, against the coercive fields along c of (111) HfO2 films with Ce, Y or Zr: 7.7 times as large on 5 values (mark 50%). This missed our marks. Films switch by nuclei and moving walls.", "Barriers have no measured values. Other dopants weren't checked, nor the effects of vacancies or strain.", "VASP's r²SCAN+rVV10 differs by 4% on 22 barriers (of 74 meV per formula unit on average).", "In undoped crystals, on 24 barriers (of 106 meV per formula unit on average), the differences from the RPA are 5% for r²SCAN+rVV10, 7% for r²SCAN, 5% for PBEsol, 9% for LDA and 12% for HSE06.", "The free path is searched twice, the second time harder, and the lower sound one is kept. ", "Our DFT code warns that the Berry phases' mesh is coarse, but 2×2×4 k-points changed 15 polarisations by 0.3% at most.", "Another quasi-random arrangement of the dopants changed 48 uniform barriers by 11% on average, and 37 meV per formula unit at most."], "doubts": ["Some of these results are doubtful; see the notes after them."], "starting_state": {"r²SCAN+rVV10": {"a_b_c_A": [5.275, 5.055, 5.076], "volume_per_cation_site_A3": 33.83, "by_element": {"Y": {"coordination": 6.7, "bond_A": 2.261, "bader_charge_e": 2.25}, "Hf": {"coordination": 6.6, "bond_A": 2.128, "bader_charge_e": 2.73}, "Mo": {"coordination": 5.2, "bond_A": 1.907, "bader_charge_e": 2.84}, "O": {"coordination": 3.2, "bond_A": 2.114, "bader_charge_e": -1.34}}, "mean_anion_shifts_from_fluorite_A": {"tetragonal_along_a": 0.362, "polar_along_c": 0.266, "antipolar_along_c": 0.27}}, "gap_eV": {"r²SCAN+rVV10": 2.04, "HSE06": 3.01}}, "uniform_reversal": {"by the tetragonal structure": {"motion": "The threefold oxygens go back through their fluorite sites, and the same layers end polar.", "barrier_meV_per_formula_unit": {"r²SCAN+rVV10": 37.1, "r²SCAN": 32.2, "PBEsol": 34.7, "LDA": 38.4, "HSE06": 26.7}, "polarisation_uC_per_cm2": {"r²SCAN+rVV10": 48.9, "r²SCAN": 43.0, "PBEsol": 49.1, "LDA": 52.6}, "steepest_slope_as_a_field_there_and_back_MV_per_cm": {"r²SCAN+rVV10": [11.7, 9.6], "r²SCAN": [11.0, 11.1], "PBEsol": [12.5, 9.5], "LDA": [12.8, 11.3]}, "reversed_state's_energy_meV_per_formula_unit": {"r²SCAN+rVV10": 1.2, "r²SCAN": -0.5, "PBEsol": 1.0, "LDA": 0.6}, "r²SCAN+rVV10": {"band": "It began as a straight one by the undistorted tetragonal structure, since a band by way of the relaxed tetragonal minimum was higher.", "anions'_mean_travel_against_the_cations_A": 0.531, "effective_charge_of_an_anion_over_that_travel_e": -1.94, "images": {"charge_switched_uC_per_cm2": [0.0, 6.2, 12.4, 18.5, 24.7, 36.1, 48.8, 59.2, 69.3, 77.3, 84.2, 90.8, 97.7], "energy_meV_per_formula_unit": [0.0, 6.7, 21.3, 33.5, 37.1, 30.6, 23.1, 29.9, 34.8, 31.4, 20.0, 7.3, 1.2], "largest_force_left_eV_per_A": 0.06}}, "top": {"r²SCAN+rVV10": {"a_b_c_A": [5.281, 5.091, 5.073], "volume_per_cation_site_A3": 34.1, "by_element": {"Y": {"coordination": 6.8, "bond_A": 2.279, "bader_charge_e": 2.26}, "Hf": {"coordination": 6.3, "bond_A": 2.121, "bader_charge_e": 2.73}, "Mo": {"coordination": 4.7, "bond_A": 1.858, "bader_charge_e": 2.87}, "O": {"coordination": 3.0, "bond_A": 2.103, "bader_charge_e": -1.34}}, "mean_anion_shifts_from_fluorite_A": {"tetragonal_along_a": 0.325, "polar_along_c": 0.124, "antipolar_along_c": 0.107}}, "gap_eV": {"r²SCAN+rVV10": 2.21, "HSE06": 3.21}}}, "with the layers changing roles": {"motion": "The spacer layers turn polar as the polar ones turn into spacers. Halfway is the Pbcn structure, or the tetragonal one where the antipolar shift vanishes.", "barrier_meV_per_formula_unit": {"r²SCAN+rVV10": 73.2, "r²SCAN": 46.2, "PBEsol": 69.5, "HSE06": 31.9}, "HSE06_along_the_band": {"about": "The r²SCAN+rVV10 top is image 8, where the start is 0. HSE06 was run on each inner image whose r²SCAN+rVV10 energy over the start is positive and exceeds 80% of HSE06's at that top, and its highest counts as its top. Its own path wasn't relaxed.", "energy_by_image_meV_per_formula_unit": {"2": 16.8, "3": 25.4, "4": 18.2, "5": 7.4, "6": -4.4, "7": 8.9, "8": 27.2, "9": 31.9, "10": 23.4}}, "another_way": "In r²SCAN+rVV10 this band keeps an antipolar shift halfway, as the Pbcn structure does. A second band to the same state, begun by the tetragonal structure, has a barrier of 37.4 meV per formula unit. So this route's other values aren't for the lowest way to that state.", "polarisation_uC_per_cm2": {"r²SCAN+rVV10": 48.0, "r²SCAN": 45.2, "PBEsol": 48.2, "LDA": 53.2}, "steepest_slope_as_a_field_there_and_back_MV_per_cm": {"r²SCAN+rVV10": [13.0, 12.7], "r²SCAN": [12.7, 9.7], "PBEsol": [12.5, 11.9]}, "reversed_state's_energy_meV_per_formula_unit": {"r²SCAN+rVV10": 8.5, "r²SCAN": 6.8, "PBEsol": 7.5, "LDA": 7.2}, "no_field": "In LDA the band takes another way, or is too irregular for one.", "antipolar_shift_near_halfway_A": {"r²SCAN+rVV10": 0.39, "r²SCAN": 0.4, "PBEsol": 0.39, "LDA": 0.01}, "r²SCAN+rVV10": {"anions'_mean_travel_against_the_cations_A": 0.521, "effective_charge_of_an_anion_over_that_travel_e": -1.95, "images": {"charge_switched_uC_per_cm2": [0.0, 9.0, 19.0, 28.9, 38.6, 44.0, 47.7, 51.9, 58.5, 67.0, 76.6, 86.7, 96.0], "energy_meV_per_formula_unit": [0.0, 11.6, 37.9, 60.3, 67.9, 66.1, 63.1, 67.5, 73.1, 66.2, 46.0, 19.9, 8.5], "largest_force_left_eV_per_A": 0.08}}, "top": {"r²SCAN+rVV10": {"a_b_c_A": [5.565, 5.021, 5.146], "volume_per_cation_site_A3": 35.95, "by_element": {"Y": {"coordination": 5.9, "bond_A": 2.229, "bader_charge_e": 2.25}, "Hf": {"coordination": 5.7, "bond_A": 2.084, "bader_charge_e": 2.73}, "Mo": {"coordination": 4.9, "bond_A": 1.866, "bader_charge_e": 2.87}, "O": {"coordination": 2.7, "bond_A": 2.069, "bader_charge_e": -1.34}}, "mean_anion_shifts_from_fluorite_A": {"tetragonal_along_a": 0.493, "polar_along_c": -0.058, "antipolar_along_c": 0.318}}, "gap_eV": {"r²SCAN+rVV10": 2.37, "HSE06": 3.35}}}, "across the cation planes": {"motion": "The threefold oxygens go on through a plane of cations, by the Pbcm structure. That moves charge the opposite way to the other two routes.", "barrier_meV_per_formula_unit": {"r²SCAN+rVV10": 179.9, "r²SCAN": 193.8, "PBEsol": 180.2, "HSE06": 213.3}, "polarisation_uC_per_cm2": {"r²SCAN+rVV10": 71.4, "r²SCAN": 73.6, "PBEsol": 71.4, "LDA": 70.2}, "steepest_slope_as_a_field_there_and_back_MV_per_cm": {"r²SCAN+rVV10": [18.8, 19.3], "r²SCAN": [19.9, 20.4], "PBEsol": [19.3, 20.0]}, "reversed_state's_energy_meV_per_formula_unit": {"r²SCAN+rVV10": 2.9, "r²SCAN": 3.0, "PBEsol": 2.7, "LDA": 2.3}, "no_field": "In LDA the band takes another way, or is too irregular for one.", "r²SCAN+rVV10": {"anions'_mean_travel_against_the_cations_A": 0.737, "effective_charge_of_an_anion_over_that_travel_e": -2.05, "images": {"charge_switched_uC_per_cm2": [0.0, 8.3, 19.3, 33.8, 51.7, 72.6, 90.9, 108.0, 123.0, 134.4, 142.8], "energy_meV_per_formula_unit": [0.0, 10.0, 45.0, 101.9, 155.9, 179.6, 160.9, 107.1, 47.0, 12.6, 2.9], "largest_force_left_eV_per_A": 0.06}}, "top": {"r²SCAN+rVV10": {"a_b_c_A": [5.296, 4.997, 4.979], "volume_per_cation_site_A3": 32.94, "by_element": {"Y": {"coordination": 6.6, "bond_A": 2.267, "bader_charge_e": 2.24}, "Hf": {"coordination": 6.2, "bond_A": 2.119, "bader_charge_e": 2.71}, "Mo": {"coordination": 5.1, "bond_A": 1.904, "bader_charge_e": 2.82}, "O": {"coordination": 3.0, "bond_A": 2.098, "bader_charge_e": -1.33}}, "mean_anion_shifts_from_fluorite_A": {"tetragonal_along_a": 0.372, "polar_along_c": 0.632, "antipolar_along_c": 0.632}}, "gap_eV": {"r²SCAN+rVV10": 1.44, "HSE06": 2.38}}}}, "easiest_uniform_route": {"r²SCAN+rVV10": "by the tetragonal structure or with the layers changing roles (within 2 meV)", "note": "r²SCAN+rVV10 counts the second band with the layers changing roles. The other methods have only the first bands."}, "lowest_free_path_found": {"search": "PET-MAD relaxed 14 paths, towards 3 reversed states. The one that was kept, by its r²SCAN+rVV10 top, began as the route by the tetragonal structure, taken as a moving front. It has 2 high summits in PET-MAD, of which r²SCAN+rVV10 refined 1. No path began from the second, lower band with the layers changing roles, which might have led to a lower one.", "barrier_meV_per_formula_unit": {"r²SCAN+rVV10": 29.0, "r²SCAN": 24.6, "PBEsol": 27.1, "LDA": 32.0, "HSE06": 16.9}, "note": "Its rows of oxygen are in step at its top, as at a saddle of uniform reversal, though a single atom can lead the motion there. That top is lower than the bands above found.", "PET-MAD": {"deepest_well_on_the_way_under_both_polar_states_meV_per_formula_unit": 8}, "r²SCAN+rVV10": {"barrier_eV_per_cell": 0.93, "rows_of_oxygen_at_the_top": {"under a fifth of the way": 2, "on their way": 6, "over four fifths of the way": 0}}, "top": {"r²SCAN+rVV10": {"a_b_c_A": [5.287, 5.089, 5.078], "volume_per_cation_site_A3": 34.16, "by_element": {"Y": {"coordination": 6.9, "bond_A": 2.284, "bader_charge_e": 2.26}, "Hf": {"coordination": 6.3, "bond_A": 2.121, "bader_charge_e": 2.73}, "Mo": {"coordination": 4.7, "bond_A": 1.854, "bader_charge_e": 2.87}, "O": {"coordination": 3.0, "bond_A": 2.103, "bader_charge_e": -1.34}}, "mean_anion_shifts_from_fluorite_A": {"tetragonal_along_a": 0.33, "polar_along_c": 0.125, "antipolar_along_c": 0.131}}, "gap_eV": {"r²SCAN+rVV10": 2.23, "HSE06": 3.24}}}, "changes": {"from": "HfO2, stress-free", "the barrier to uniform reversal by the tetragonal structure, in meV per formula unit": {"r²SCAN+rVV10": -48.5, "r²SCAN": -52.4, "PBEsol": -45.1, "LDA": -40.5, "HSE06": -53.5, "methods_agree_on_the_sign": "yes"}, "the barrier to uniform reversal with the layers changing roles, in meV per formula unit": {"r²SCAN+rVV10": -19.6, "r²SCAN": -19.3, "PBEsol": -20.8, "HSE06": -20.1, "methods_agree_on_the_sign": "yes among these, but there is no value in LDA"}, "the barrier to uniform reversal across the cation planes, in meV per formula unit": {"r²SCAN+rVV10": 12.2, "r²SCAN": 11.8, "PBEsol": 9.7, "HSE06": 13.2, "methods_agree_on_the_sign": "yes among these, but there is no value in LDA"}, "the barrier on the lowest free path found, in meV per formula unit": {"r²SCAN+rVV10": -31.9, "r²SCAN": -40.8, "PBEsol": -32.9, "LDA": -27.7, "methods_agree_on_the_sign": "yes", "note": "The two paths lead to different reversed states, by different routes, which the methods can rank differently. The two paths differ in kind, as only one has its rows in step at its top."}, "the polarisation that reverses by the tetragonal structure, in μC/cm²": {"r²SCAN+rVV10": -5.0, "r²SCAN": -9.2, "PBEsol": -5.3, "LDA": -4.3, "methods_agree_on_the_sign": "yes"}, "the polarisation that reverses across the cation planes, in μC/cm²": {"r²SCAN+rVV10": 3.2, "r²SCAN": 4.3, "PBEsol": 3.7, "LDA": 2.8, "methods_agree_on_the_sign": "yes"}}, "r²SCAN+rVV10_structure_at_the_top_by_the_tetragonal_structure": {"cell_A": [[10.561, 0.0, 0.0], [0.0, 10.181, 0.0], [0.0, 0.0, 10.147]], "fractional_positions": {"Y": "0.0124 0.0026 0.0050; 0.5027 0.4917 0.5110; 0.4900 0.7459 0.7575; 0.7496 0.5038 0.2650", "Hf": "0.9994 0.0020 0.5166; 0.9826 0.2497 0.2613; 0.9981 0.2484 0.7560; 0.0100 0.5056 0.0041; 0.9971 0.5110 0.5175; 0.9840 0.7536 0.2681; 0.9916 0.7468 0.7610; 0.2209 0.9957 0.2646; 0.2410 0.0051 0.7563; 0.2614 0.2472 0.9978; 0.2582 0.2311 0.5074; 0.2410 0.5105 0.7540; 0.2693 0.7578 0.0182; 0.2561 0.7352 0.5050; 0.5143 0.0053 0.0072; 0.4915 0.9844 0.5077; 0.4926 0.2440 0.7588; 0.5094 0.5173 0.0057; 0.5139 0.7551 0.2536; 0.7494 0.0048 0.2613; 0.7392 0.0057 0.7556; 0.7690 0.2457 0.0026; 0.7594 0.2549 0.5225; 0.7389 0.5064 0.7624; 0.7667 0.7432 0.0048; 0.7464 0.7505 0.5121", "Mo": "0.2259 0.4974 0.2580; 0.5158 0.2455 0.2602", "O": "0.1588 0.1431 0.1414; 0.0915 0.1296 0.3895; 0.1440 0.1343 0.6341; 0.1204 0.1478 0.8805; 0.0743 0.4023 0.1682; 0.1700 0.3793 0.3907; 0.0920 0.3927 0.6512; 0.1707 0.3976 0.9104; 0.1618 0.6223 0.1431; 0.0983 0.6233 0.3844; 0.1342 0.6397 0.6370; 0.1078 0.6383 0.8889; 0.0984 0.8695 0.1555; 0.1458 0.8762 0.4110; 0.0795 0.8998 0.6681; 0.1757 0.8888 0.9022; 0.4172 0.1602 0.1383; 0.3355 0.0795 0.3985; 0.3956 0.1205 0.6316; 0.3611 0.1111 0.8865; 0.3138 0.3945 0.1531; 0.4134 0.3164 0.3848; 0.3390 0.3593 0.6511; 0.4219 0.3548 0.9158; 0.4085 0.6404 0.1336; 0.3323 0.5814 0.3762; 0.3724 0.6158 0.6319; 0.3555 0.6094 0.8941; 0.3457 0.8873 0.1619; 0.4117 0.8246 0.4135; 0.3321 0.8726 0.6413; 0.4177 0.8597 0.9242; 0.6578 0.1504 0.1435; 0.5822 0.1165 0.3697; 0.6442 0.1352 0.6314; 0.6089 0.1377 0.8857; 0.5648 0.3897 0.1678; 0.6506 0.3592 0.3993; 0.5983 0.3822 0.6709; 0.6723 0.3977 0.9243; 0.6472 0.6412 0.1315; 0.6034 0.6354 0.3857; 0.6447 0.6292 0.6351; 0.6160 0.6326 0.8871; 0.5920 0.9092 0.1611; 0.6521 0.8884 0.4030; 0.5922 0.8956 0.6516; 0.6660 0.8973 0.9124; 0.8974 0.1115 0.1464; 0.8399 0.1324 0.3892; 0.8954 0.1251 0.6347; 0.8594 0.1174 0.8771; 0.8413 0.3535 0.1490; 0.9097 0.3740 0.4050; 0.8469 0.3722 0.6560; 0.9245 0.3558 0.9060; 0.9084 0.6254 0.1302; 0.8573 0.6362 0.3931; 0.8888 0.6233 0.6381; 0.8616 0.6069 0.8852; 0.8345 0.8562 0.1608; 0.8981 0.8822 0.3987; 0.8377 0.8680 0.6522; 0.9094 0.8490 0.9053"}}, "notes_on_the_results": {"doubts": ["The free path reaches the same state as the route by the tetragonal structure over a lower top whose rows are also in step, so that band's barrier may be only an upper bound. The rest of the free path needn't be uniform, though.", "In LDA the band with the layers changing roles settled on another way than in r²SCAN+rVV10, so its top (39.1 meV per formula unit) isn't counted as this route's barrier.", "In LDA the band across the cation planes settled on another way than in r²SCAN+rVV10, so its top (165.3 meV per formula unit) isn't counted as this route's barrier.", "On the free path HSE06 has only a point at the r²SCAN+rVV10 top, and is much lower there. Its own top may lie elsewhere on that path and be higher.", "The free path's top lies at 0.47 eV a cell in PET-MAD and 0.93 in r²SCAN+rVV10, where an atom has moved 0.17 Å from the path. So the search is a poor guide here, and it wasn't tested that this saddle still joins the two states."]}, "run_times": ["tighter r²SCAN+rVV10 relaxations of the phases in our DFT code, 14 runs (96 atoms): 68 to 126 s each on 8 vCPUs (AMD EPYC 9755).", "one route's r²SCAN+rVV10 relaxations and elastic bands in our DFT code, with starts and steps from PET-MAD, 5 runs (96 atoms): 857 to 1,496 s each on 8 vCPUs (AMD EPYC 9755).", "a search for paths with PET-MAD, and its r²SCAN+rVV10 saddles in our DFT code, 2 runs (96 atoms): 910 to 2,234 s each on 16 vCPUs (Intel Xeon 6975P-C).", "r²SCAN+rVV10 single points in our DFT code, with a search for lower electronic states and Bader charges (96 atoms): 2,430 s on 8 vCPUs (AMD EPYC 9755).", "the phases, bands and saddle relaxed again in r²SCAN, in our DFT code, with steps from PET-MAD (96 atoms): 3,220 s on 8 vCPUs (AMD EPYC 9755).", "tighter r²SCAN relaxations of the phases in our DFT code (96 atoms): 363 s on 8 vCPUs (AMD EPYC 9755).", "r²SCAN single points in our DFT code, with a search for lower electronic states (96 atoms): 1,063 s on 8 vCPUs (AMD EPYC 9755).", "the phases, bands and saddle relaxed again in PBEsol, in our DFT code, with steps from PET-MAD (96 atoms): 1,760 s on 8 vCPUs (AMD EPYC 9755).", "tighter PBEsol relaxations of the phases in our DFT code (96 atoms): 337 s on 8 vCPUs (AMD EPYC 9755).", "PBEsol single points in our DFT code, with a search for lower electronic states (96 atoms): 260 s on 8 vCPUs (AMD EPYC 9755).", "the phases, bands and saddle relaxed again in LDA, in our DFT code, with steps from PET-MAD (96 atoms): 5,441 s on 8 vCPUs (AMD EPYC 9755).", "tighter LDA relaxations of the phases in our DFT code (96 atoms): 233 s on 8 vCPUs (AMD EPYC 9755).", "LDA single points in our DFT code, with a search for lower electronic states (96 atoms): 288 s on 8 vCPUs (AMD EPYC 9755).", "HSE06 single points in our DFT code, with a search for lower electronic states, 2 runs (96 atoms): 81 to 85 s each on one H100.", "r²SCAN+rVV10 single points in our DFT code, with a search for lower electronic states and Berry phases (96 atoms): 2,614 s on 8 vCPUs (AMD EPYC 9755).", "r²SCAN single points in our DFT code, with a search for lower electronic states and Berry phases (96 atoms): 2,937 s on 8 vCPUs (AMD EPYC 9755).", "PBEsol single points in our DFT code, with a search for lower electronic states and Berry phases (96 atoms): 697 s on 8 vCPUs (AMD EPYC 9755).", "LDA single points in our DFT code, with a search for lower electronic states and Berry phases (96 atoms): 1,199 s on 8 vCPUs (AMD EPYC 9755).", "r²SCAN+rVV10 single points in our DFT code, with a search for lower electronic states, 3 runs (96 atoms): 219 to 365 s each on 8 vCPUs (AMD EPYC 9755)."]}